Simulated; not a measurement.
{"formula": "Ba4OF6", "space_group": "P6_3mc", "property": "band gap", "method": {"name": "HSE06, without phonons or spin–orbit coupling, but for the values that name the coupling", "program": "dft", "known_error": "In our tests on crystals other than halides to which it gave 4 to 6 eV, HSE06 missed 14 measured band gaps by 0.4 eV on average, nearly always too narrow, and 28 edges of absorption by as much, either way."}, "caution": "The crystal's structure or ground state is in some doubt; see the notes after the results.", "values": {"band_gap_eV": 5.27, "gap_type": "indirect", "valence_top_at": "H", "conduction_bottom_at": "Γ", "least_direct_gap_eV": 5.35, "least_direct_gap_at": "Γ", "band_gap_with_spin_orbit_eV": 5.25}, "structure": {"cell": {"a": 8.822, "c": 6.568}, "sites": [["Ba", "2b", "1/3", "2/3", 0], ["Ba", "6c", 0.1836, 0.8164, 0.4858], ["O", "2b", "1/3", "2/3", 0.3734], ["F", "6c", 0.1502, 0.8498, 0.079], ["F", "6c", 0.4677, 0.5323, 0.7436]], "relaxed_in": "r²SCAN", "starting_structure": "a calculated one from the Alexandria database"}, "ground_state": {"method": "r²SCAN", "program": "dft", "energy_above_hull_meV_per_atom": 55, "band_gap_eV": 4.27, "magnetic_order": "none"}, "notes_on_the_results": {"notes": ["The gap with spin–orbit coupling is HSE06's, less the 0.02 eV that the coupling takes from the gap in r²SCAN on this structure.", "The remaining notes are on the crystal's structure and ground state.", "Another structure of this formula, one from the Materials Project in space group P4_2/nmc, lies 30 meV per atom below the crystal."]}, "run_times": {"this_property": ["HSE06 single point with band energies (22 atoms, 3×3×3 k-mesh, bands at 4 k-points): 32 s on 16 vCPUs (AMD EPYC).", "r²SCAN+SOC single point with band energies (22 atoms, 36 k-points, with a search for the band edges over many further k-points): 64 s on 16 vCPUs (AMD EPYC).", "Together these used 26 vCPU-minutes.", "Of these, the runs added for a study of the band edges with spin–orbit coupling (methods run: r²SCAN+SOC) used 17 vCPU-minutes.", "A calculation may also rest on runs that weren't added for it."]}}